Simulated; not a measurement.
{"formula": "TiBi", "space_group": "P6_3/mmc", "property": "magnetic ground state among collinear orders", "method": {"name": "r²SCAN", "program": "dft", "known_error": "On metals with no moment on V to Ni or in an f shell in our tests, it told rightly whether a magnet has a net moment or is an antiferromagnet in 4 of 7, gave moments to 7 of 18 that have no magnetic order, and made weak magnets' moments several times too large. Its competing phases and elements may have used any of our builds. Put on one zero, their energies agreed within 0.13 meV per atom in nine of ten, but about one magnetic run in fifty ended in another state."}, "notes": ["The moments are spins alone, and a site's is that within a sphere whose radius is about 0.4 of its atom's shortest bond.", "The values with spin–orbit coupling rest on a further run, with no atom moved and the spins started along c. All the others leave it out.", "r²SCAN can give a metal moments that are too large, or that the real one lacks, and can choose the wrong order."], "caution": "Some of these results are doubtful; see the notes after them.", "values": {"magnetic_order": "antiferromagnetic", "kind_of_order_is_decided_in_this_method": true, "net_moment_μB_per_formula_unit": 0.0, "site_moments_μB": {"Ti": [0.63, -0.63]}, "with_spin_orbit": {"sizes_of_spin_moments_μB": {"Ti": 0.69}}, "without_it_on_the_same_k_points": {"sizes_of_spin_moments_μB": {"Ti": 0.64}}, "list_of_orders": [{"order": "the ground state's order (spins opposed in all of the Ti–Ti pairs at 3.11 Å, 2/3 at 4.21 Å and 2/3 at 7.29 Å)", "energy_meV_per_magnetic_atom": -9.7}, {"order": "spins opposed in all of the Ti–Ti pairs at 3.11 Å, 2/3 at 4.21 Å and 1/3 at 7.29 Å", "energy_meV_per_magnetic_atom": -5.9}, {"order": "spins opposed in all of the Ti–Ti pairs at 3.11 Å, none at 4.21 Å and none at 7.29 Å (0.4 μB on Ti)", "energy_meV_per_magnetic_atom": -4.0}, {"order": "parallel spins (0.2 μB on Ti)", "energy_meV_per_magnetic_atom": 0}]}, "structure": {"cell": {"a": 4.19, "c": 6.307}, "sites": [["Ti", "2a", 0, 0, 0], ["Bi", "2c", "1/3", "2/3", 0.25]], "relaxed_in": "r²SCAN", "starting_structure": "a calculated one from the Open Quantum Materials Database"}, "ground_state": {"method": "r²SCAN", "program": "dft", "energy_above_hull_meV_per_atom": 22}, "notes_on_the_results": {"notes": ["By their coarse meshes of k-points, the list's energies can be several meV off.", "Spins are opposed in all of the Ti–Ti pairs at 3.15 Å and in 2/3 at 4.19 Å. The spins form alternating (102) layers, 2.4 Å apart.", "This is the lowest state found from nine collinear starts. The list's distances and energies, per Ti, are from rougher runs with fewer k-points, on the structure relaxed from parallel spins. With the two compared states relaxed and with the full k-points, this state lies 12.2 meV per Ti below the state without moments."]}}